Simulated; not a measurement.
{"formula": "Ca3Pa2MgP6", "space_group": "C2/m", "property": "effective masses", "method": {"name": "r²SCAN without spin–orbit coupling or phonons, as the bare bands' conductivity masses, averaged over each edge's carriers at 300 K", "program": "The DFT code and BoltzTraP2 26.3.1", "known_error": "We have no test on f bands, whose masses depend strongly on the functional."}, "notes": ["A carrier's mass is the harmonic mean over directions.", "The distance to the next band is the least at one k-point, among the states within 0.1 eV of the edge.", "In reality an actinide's 5f bands are much changed by spin–orbit coupling and by correlation, which are left out, so the figures for any edge that is made of them are only a rough guide.", "Coordinates of k are in the reciprocal axes of the conventional cell.", "The remaining notes are on the crystal's structure and ground state.", "Few compounds of Pa have been made, so a missing competing phase is likelier than usual.", "The gap in r²SCAN is typically 20 to 30% too narrow, by our tests."], "values": {"electron_mass_mₑ": 0.81, "electron_masses_by_direction_mₑ": {"at 2° from [101]": 0.57, "along b": 0.76, "at 2° from [10−1]": 1.6}, "electron_density_of_states_mass_mₑ": 1.1, "effective_density_of_conduction_states_at_300_K_per_cm3": 3e+19, "conduction_bottom_at": "zone-boundary point k = (0, 1, 0)", "distance_to_the_next_conduction_band_eV": 0.21, "hole_mass_mₑ": 2.8, "hole_masses_by_direction_mₑ": {"along b": 2.3, "at 9° from a": 2.4, "at 9° from the normal to the ab plane": 4.5}, "hole_density_of_states_mass_mₑ": 6.5, "effective_density_of_valence_states_at_300_K_per_cm3": 4.1e+20, "valence_top_at": "Γ", "distance_to_the_next_valence_band_eV": 0.0}, "structure": {"cell": {"a": 6.993, "b": 12.102, "c": 7.04, "beta": 109.26}, "sites": [["Ca", "2a", 0, 0, 0], ["Ca", "4g", 0, 0.336, 0], ["Pa", "4h", 0, 0.1672, 0.5], ["Mg", "2d", 0, 0.5, 0.5], ["P", "4i", 0.2349, 0, 0.7295], ["P", "8j", 0.247, 0.3292, 0.728]], "relaxed_in": "r²SCAN", "starting_structure": "a calculated one from the Alexandria database"}, "ground_state": {"method": "r²SCAN", "program": "dft", "energy_above_hull_meV_per_atom": 30, "magnetic_order": "none"}, "run_times": {"this_property": ["r²SCAN single point with band energies, 6 runs (12 atoms, 32 k-points): from 11 s (bands at 64 k-points) to 27 s (bands at 320 k-points) on 16 vCPUs (Intel Xeon), summing to 1.7 min.", "BoltzTraP2, band interpolation and Boltzmann transport (12 atoms, 10 bands, 711 irreducible k-points): 44 s on 4 vCPUs (AMD EPYC).", "Together these used 30 vCPU-minutes."]}}